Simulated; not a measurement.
{"film": "Mo", "face": "Mo(110)", "precursor": "Mo(CO)6", "co_reactants": ["NH3"], "about": "A calculated cycle of thermal atomic layer deposition (ALD), in growth on one face of the film itself, so it says nothing of nucleation on another material. Its values are calculated, and use a measurement only where they say so. The precursor and the process may never have been tried, and volatility wasn't calculated. * marks an adsorbed species, (g) a gas and (s) a solid. Formulas show which atoms are joined, and no multiple bonds.", "caveat": "In rev-vdW-DF2's tests of this slab with Cl, CO and an adatom, a finer k-mesh than the energies' moved an energy of adsorption by up to 0.03 eV (1.5%), a wider cell (where the site was the same) by 0.02 eV (0.8%), and more held layers by 0.02 eV (0.9%), where the percentages are of those energies' mean size.", "series": ["Thermal ALD on Mo(110) with NH3, in which the metal's precursor changes", "Thermal ALD on Mo(110) from Mo(CO)6, in which the co-reactant changes", "Thermal ALD from Mo(CO)6 and NH3, in which the film or its face changes"], "conditions": "Mo(CO)6 at 10 Pa for 2 s, then NH3 at 100 Pa for 10 s, each followed by 5 s in vacuum.", "method": {"slab": "The slab was cut from the crystal at rev-vdW-DF2's lattice (a = 3.149 Å), and is 6.7 Å thick, with its lowest 50% of atoms held.", "dft": "Plane-wave PAW DFT in our DFT code. Each adsorbed fragment and each step was calculated alone on a slab about 11 to 14 Å wide. Learned potentials proposed poses and paths, and rev-vdW-DF2 gave the structures and the adsorbates' harmonic vibrations. r²SCAN+rVV10, optB88-vdW and RPBE are single points on those. optB88-vdW is close kin to rev-vdW-DF2, so their agreement shows little. RPBE has no dispersion, and can leave a molecule unbound on those structures, which acts as a false barrier to its landing, so its kinetics means little for bulky precursors.", "network": "The steps were listed by rule: the loss of each ligand, the scissions of small fragments, chosen transfers of H and of ligands, and the ways to volatile products. A step outside that list may be faster. A metal complex or silane that any of our cycles doses is taken only in the pose in which it lands, even where a step makes it on the face. Some have a form that is lower by 0.2 to about 2 eV, so such a step can be far too slow. No step here joins C* to C2*, which can matter. ", "rates": "Harmonic transition-state theory, on the adsorbates' own modes less a saddle's lowest, with those under 50 cm⁻¹ raised to that, and ideal gases with their full entropy. There's no tunnelling, and equivalent paths count once. Diffusion and a molecule's landing in its adsorbed state are assumed to have no barrier. An atom joins or leaves a solid, with no barrier, as a bare adatom. On a flat face a lone one usually lies well above the solid, so the last ligand may leave more easily at a real step or island. A metal atom can also do so with one of the face's O, as at a kink, and in a further run with one halogen. Either can give etching, which may or may not be real. Where DFT's layers of a compound film's own elements, or of Al or Zn, gather into islands, atoms also pass straight between those and the solids, which can speed etching as well as growth, though a step's values are a lone adatom's. Other atoms first have to leave theirs.", "simulation": "Our own mean-field rate equations, with 15 sites a nm² and nothing fitted to measurements, ran from the clean face for up to 100 cycles. Residues can go on building up for thousands, so even a growth that isn't marked as still changing may later fall, or stop. By-products never return, one with a metal, Si or B but no C or H leaves no faster than its vapour pressure in that functional allows (where it isn't also a reactant, and the calculated solids and 100 Pa of O2 can make it up; RPBE's is often many powers of ten above the others', and can give false etching), and the face keeps its structure. In a cycle, residues stay on top and block the face, and a solid that their chemical potentials favour is only noted. The precursor was also run by itself, on the steps that all its cycles on this face share, and once more with its metal's carbides, nitrides, oxides and phosphides free to grow and one atomic layer of the film within reach. Any carbon of its own can also become graphite, with no barrier, in a third such run, and in no other. In those three its own O, and its N except on a nitride, are crowded as its other fragments are. No other solid has a surface of its own, so the model can miss the growth of an oxide that ends a real window. The cycles ended sooner only where they repeated exactly, or were very slow to integrate. Any others are marked as still changing if their deposit varied by over 5% plus 0.005 atoms a nm² in the last 30, unless they swing. A swing's mean can depend on the time steps. Bare foreign adatoms that are under 1e-20 a site name no solid, unless the face also holds islands of them, or bare carbon chains.", "crowding": "A fragment's binding weakens as in DFT's layers of it, or of one with the same two or more atoms other than H, and steeply beyond the densest, which a small cell can make too sharp for a large ligand. Any other, and NH3, is raised by the layer's spreading pressure times its van der Waals footprint, and if it's volatile by at most its binding. Any attraction in DFT's layers is left out, unless single atoms gather into islands. A gas with a calculated vapour pressure counts as volatile above 1e-4 Pa, a sharp switch that can itself start or stop the growth. Only this cycle's own layers lend their curves, so another cycle on this face may crowd the same fragment differently. A molecule that may lie on top of the layer takes almost no room, so one that evaporates slowly can pile up past a layer. A metal complex's saddle is raised as its reactants are, and any other by the mean of its two sides. There are no hydrogen bonds between unlike species, so NH3 and H2O are hindered too much. In 5678 of our rev-vdW-DF2 calculations of a fragment or a saddle in a layer of another, made after this rule was chosen, the mean rise was 0.52 eV, and 0.80 eV by this rule, whose mean error was 0.50 eV (77% of the rises' mean size). 40% of those layers were of O, CO, Cl or F, and 75% on pure metals. A full layer can jam, since a step's products need their whole size in it, which can give a false lack of growth. Growth can be very sensitive to those sizes: making one residue 7% smaller cut one cycle's a hundredfold, and giving fragments that differ only in H their own sizes, in place of one, moved some onsets by over 200 K, in several functionals alike. The model also assumes that H crowds only H, that bare metal atoms crowd only each other, that a co-reactant's own O, N, halogen, Si, B, Al or Zn species crowd only each other (but for O beside a halide or oxide precursor), and that all the rest crowd each other. In DFT's layers those groups do crowd each other. The assumption stands in for a real layer's defects and for reactions on top of it, so the groups' amounts can add up to more than a real face holds. One further run has a single group."}, "checks_against_measurements": ["This model missed our pass mark against published processes (70% of each outcome right, and temperatures within 50 K, better than guessing their median and 75% in order). So did an earlier version, whose cases guided its changes. It ran at its own doses, on flat faces, and is fitted to no case, but wasn't built blind to any. Growth counted, self-limited or not, at any temperature that the paper tried, unless one foreign solid stayed favoured. The figures are rev-vdW-DF2's. Its new cases are too few for a pass. Of 6 processes that grew the metal, it grew it in 3, but all of those are just old cases with one more dose. In 6 that grew an oxide or a nitride, it grew no metal, but nothing else either. For 7 precursors, its temperatures of decomposition were a mean 219 K from the published ones (42% of the absolute temperature; +162 K with its sign), or 120 K (23%; +40 K) if their carbon can become graphite, against 85 K for guessing their median. Many of the published ones are only upper bounds, and one is disputed. On the old cases, which are no test of the changes, it grew the metal in 19 of the 24 that did (RPBE in 4, and rev-vdW-DF2 in 2 if every adsorbate crowds every other), and wrongly in 3 of the 11 that didn't. It was off by 78 K (16%; +58 K) in 18 lowest reported temperatures of growth, against 47 K for guessing, and by 267 K (50%; +255 K) in 8 of decomposition, or 126 K (24%; +37 K) with graphite, against 86 K. Temperatures outside 50 to 650 °C count as those ends, and without graphite 9 of the 15 precursors didn't decompose below 650 °C. Most of the processes that grew the metal burn the ligands of Ru, Rh or Ir, and none confirms the model's growth from a chloride, or of a silicide or an aluminide.", "Against the tabulated enthalpies of 26 whole reactions of 12 precursors (halides, carbonyls and RuO₄), for each molecule of precursor, the mean absolute error was 1.57 eV (47% of the mean size) in rev-vdW-DF2, 1.59 (47%) in r²SCAN+rVV10, 1.94 (57%) in optB88-vdW and 1.76 (52%) in RPBE. Every one was too far uphill in every method, so the methods' spread doesn't show this error. VASP repeated three of them in all but RPBE, and was a further 0.05 to 0.36 eV uphill (2% to 13% of the error). In rev-vdW-DF2, 93 differences between them of over 0.3 eV (5.1 on average) were 15% off, and 95% had the right sign. So rev-vdW-DF2 missed our pass mark (0.5 eV and 15%). For 3 that burn two precursors' ligands, the mean absolute error was 5.53 eV (8.9% of the mean size) in rev-vdW-DF2, 4.46 (7.1%) in r²SCAN+rVV10, 5.67 (9.1%) in optB88-vdW and 4.88 (7.8%) in RPBE. So rev-vdW-DF2 missed our pass mark (the same).", "Against 15 barriers of small molecules on Ru, Rh, Ir and NiAl, derived from measurements (three are those of functionals that match molecular beams, one of them RPBE), the mean absolute error was 0.41 eV (46% of the mean size) in rev-vdW-DF2, 0.50 (55%) in r²SCAN+rVV10, 0.35 (39%) in optB88-vdW and 0.16 (18%) in RPBE. On average rev-vdW-DF2 put the 7 from the gas 0.56 eV (77%) too low, the 5 splittings on the surface 0.29 eV (31%) too low and the 3 recombinations 0.28 eV (22%) too high. In rev-vdW-DF2, 29 differences between them of over 0.2 eV (0.87 on average) were 58% off, and 86% had the right sign. So rev-vdW-DF2 missed our pass mark (0.2 eV and 25%, with differences under 50% off and 85% right in sign). RPBE met it. Trends between faces are barely tested. No measured case had a halogen, a precursor or a large ligand, or was on Mo or a silicide.", "Against 9 binding energies of H, O and small molecules on Ru, Rh and Ir, derived from measurements, the mean absolute error was 0.33 eV (29% of the mean size) in rev-vdW-DF2, 0.49 (43%) in r²SCAN+rVV10, 0.33 (29%) in optB88-vdW and 0.29 (25%) in RPBE. In rev-vdW-DF2, all of them were too strong. RPBE's error is mostly that of NH₃ and two alkanes, which it binds too weakly or not at all. In rev-vdW-DF2, 7 differences between them of over 0.2 eV (0.61 on average) were 25% off, and 100% had the right sign. So rev-vdW-DF2 missed our pass mark (0.2 eV and 25%, with differences under 50% off and 85% right in sign). Trends between faces are barely tested. No measured case had a halogen, a precursor or a large ligand, or was on Mo or a compound."], "this_network": {"fragments": 52, "steps": {"with a saddle": 81, "with no saddle on their lowest proposed path": 1, "with an estimated top": 2}, "layers": 16}, "how_steps_are_given": "Each functional's list is the reaction energy and the barrier (electronic, in eV), and log10 of the rate constant per second at 200, 300 and 400 °C. All are for the bare face, and count from reactants that lie apart, so crowding changes them. A rate is the constant times each reactant's coverage, and a landing's is for one site at its dose's pressure. The bonds and the prefactor are rev-vdW-DF2's, and the prefactor goes with the electronic barrier at 300 °C. The lists of fastest steps rank only scissions, chosen transfers and desorption, and not additions or most other reverse steps, which may be faster.", "cycle": {"simulation": "rev-vdW-DF2's at 125 °C", "outcome": "unlimited growth, with solid C favoured", "its last cycle's balance for each Mo atom, to two figures, without traces but with side reactions, which an endless supply of gas can make huge": "Mo(CO)6(g) → Mo(s) + 6 CO(g)", "route": "One closed route along that cycle's net flows, for one unit of Mo. Others run beside it, so its net reaction needn't be the balance. On balance this route takes up no NH3.", "net": {"reaction": "Mo(CO)6(g) → Mo(s) + 6 CO(g)", "electronic energy, and free energy at 200, 300 and 400 °C with each gas at 1 bar, in eV": {"rev-vdW-DF2": [5.08, 1.32, 0.61, -0.1], "r²SCAN+rVV10": [5.26, 1.5, 0.79, 0.09], "optB88-vdW": [5.06, 1.31, 0.59, -0.11], "RPBE": [4.55, 0.79, 0.07, -0.63]}, "agreement": "The functionals agree on the sign at 300 °C, where they differ by up to 0.72 eV, or 140% of its mean size.", "by_other_methods": {"about": "Enthalpy at 298 K, partly from measurement. The gases and the solid's free atoms are in each method, in Gaussians, with rev-vdW-DF2's vibrations. The atoms condense by their elements' measured enthalpies of sublimation (CRC Handbook, 2000), and a compound forms from its elements in rev-vdW-DF2. It has no spin–orbit coupling, whose lowering of a heavy atom would put deposition further downhill. No rate or simulation uses it. Against the tabulated enthalpies of 12 reductions of gaseous halides and oxides by H₂, the mean absolute error was 0.46 eV (20% of the mean size) in ωB97M-V, 0.55 (23%) in ωB97M(2) and 0.35 (15%) in CCSD(T). So ωB97M-V missed our pass mark (0.5 eV and 15%). On the 26 reactions by which the slabs' methods were checked, the mean absolute error was 0.72 eV (21% of the mean size) in ωB97M-V, 0.85 (25%) in ωB97M(2) and 0.32 (9.4%) in CCSD(T). On the 3 that burn ligands, the mean absolute error was 1.68 eV (2.7% of the mean size) in ωB97M-V, 1.68 (2.7%) in ωB97M(2) and 0.32 (2.1%) in CCSD(T) (on the 1 that gave a value). No scored case had Rh or Ir.", "enthalpy_at_25_°C_eV": {"CCSD(T)": 2.57, "ωB97M-V": 2.15, "ωB97M(2)": 3.05}}}, "doses": [{"dose": "Mo(CO)6", "sum": "Mo(CO)6(g) → Mo(s) + 6 CO(g)", "steps": [{"step": "Mo(CO)6(g) → Mo(CO)6*", "rev-vdW-DF2": [-4.69, 0.0, 3.7, 3.7, 3.6], "r²SCAN+rVV10": [-5.26, 0.0, 3.7, 3.7, 3.6], "optB88-vdW": [-4.4, 0.0, 3.7, 3.7, 3.6], "RPBE": [-2.05, 0.0, 3.7, 3.7, 3.6]}, {"step": "Mo(CO)6* → Mo(CO)5* + CO*", "rev-vdW-DF2": [-1.43, 0.08, 11.8, 12.0, 12.1], "r²SCAN+rVV10": [-1.57, 0.11, 11.6, 11.8, 11.9], "optB88-vdW": [-1.34, 0.03, 12.4, 12.5, 12.5], "RPBE": [-1.26, 0.0, 13.0, 13.1, 13.1], "bonds_at_the_saddle": "Mo–C 2.73 Å", "log10_prefactor": 12.7}, {"step": "Mo(CO)5* → Mo(CO)4* + CO*", "rev-vdW-DF2": [-0.79, 0.39, 8.1, 8.9, 9.4], "r²SCAN+rVV10": [-1.03, 0.36, 8.5, 9.2, 9.7], "optB88-vdW": [-0.76, 0.36, 8.4, 9.1, 9.6], "RPBE": [-0.68, 0.33, 8.8, 9.5, 9.9], "bonds_at_the_saddle": "Mo–C 3.11 Å", "log10_prefactor": 12.3}, {"step": "Mo(CO)4* → Mo(CO)3* + CO*", "rev-vdW-DF2": [0.22, 0.37, 8.9, 9.6, 10.1], "r²SCAN+rVV10": [0.22, 0.4, 8.6, 9.3, 9.9], "optB88-vdW": [0.22, 0.32, 9.4, 10.0, 10.5], "RPBE": [0.12, 0.19, 10.8, 11.2, 11.4], "bonds_at_the_saddle": "Mo–C 3.47 Å", "log10_prefactor": 12.9}, {"step": "Mo(CO)3* → Mo(CO)2* + CO*", "rev-vdW-DF2": [0.35, 0.42, 8.8, 9.6, 10.2], "r²SCAN+rVV10": [0.37, 0.45, 8.4, 9.3, 9.9], "optB88-vdW": [0.32, 0.38, 9.2, 9.9, 10.4], "RPBE": [0.21, 0.29, 10.2, 10.7, 11.1], "bonds_at_the_saddle": "Mo–C 2.82 Å", "log10_prefactor": 13.3}, {"step": "Mo(CO)2* → Mo(CO)* + CO*", "rev-vdW-DF2": [0.5, 0.5, 8.6, 9.3, 9.9], "r²SCAN+rVV10": [0.55, 0.55, 8.2, 9.3, 9.9], "optB88-vdW": [0.44, 0.44, 9.0, 9.7, 10.2], "RPBE": [0.39, 0.39, 8.8, 9.6, 10.1], "bonds_at_the_saddle": "Mo–C 3.05 Å", "log10_prefactor": 13.7}, {"step": "Mo(CO)* → Mo* + CO*", "rev-vdW-DF2": [0.2, 0.2, 11.1, 11.5, 11.8], "r²SCAN+rVV10": [0.17, 0.2, 10.9, 11.4, 11.7], "optB88-vdW": [0.16, 0.16, 11.9, 12.1, 12.3], "RPBE": [0.12, 0.12, 12.6, 12.9, 13.1], "bonds_at_the_saddle": "Mo–C 2.77 Å", "log10_prefactor": 13.3}, {"step": "CO* → CO(g)", "times": "6", "rev-vdW-DF2": [1.97, 1.97, -4.7, -1.1, 1.4], "r²SCAN+rVV10": [2.17, 2.17, -6.7, -2.8, -0.1], "optB88-vdW": [1.91, 1.91, -4.0, -0.5, 1.8], "RPBE": [1.45, 1.45, 0.9, 3.5, 5.3], "log10_prefactor": 16.2}, {"step": "Mo* → Mo(s)", "reaction_energy_eV": {"rev-vdW-DF2": -1.12, "r²SCAN+rVV10": -1.18, "optB88-vdW": -1.03, "RPBE": -0.99}}]}]}, "competing_reactions": {"fastest_steps_of_each_reactant_and_ligand": {"Mo(CO)6*": [{"step": "Mo(CO)6* → Mo(CO)5* + CO*", "values": "as above"}, {"step": "Mo(CO)6* → Mo(CO)6(g)", "rev-vdW-DF2": [4.69, 4.69, -30.9, -22.1, -16.0], "r²SCAN+rVV10": [5.26, 5.26, -37.0, -27.2, -20.3], "optB88-vdW": [4.4, 4.4, -27.9, -19.6, -13.8], "RPBE": [2.05, 2.05, -2.9, 1.0, 3.8], "log10_prefactor": 19.1}], "NH3*": [{"step": "NH3* + N* → NH2* + NH*", "rev-vdW-DF2": [-0.63, 0.58, 7.3, 8.1, 8.7], "r²SCAN+rVV10": [-0.65, 0.62, 7.0, 7.8, 8.4], "optB88-vdW": [-0.62, 0.6, 7.1, 7.9, 8.5], "RPBE": [-0.45, 0.7, 6.1, 7.1, 7.8], "bonds_at_the_saddle": "N–H 1.22 Å, N–H 1.45 Å", "log10_prefactor": 13.2}, {"step": "NH3* → NH2* + H*", "rev-vdW-DF2": [-0.83, 0.76, 5.8, 6.9, 7.7], "r²SCAN+rVV10": [-0.9, 0.78, 5.7, 6.8, 7.6], "optB88-vdW": [-0.82, 0.82, 5.2, 6.4, 7.3], "RPBE": [-0.65, 0.92, 4.1, 5.5, 6.5], "bonds_at_the_saddle": "N–H 1.33 Å", "log10_prefactor": 13.6}, {"step": "NH3* → NH3(g)", "rev-vdW-DF2": [1.12, 1.12, 4.3, 6.2, 7.5], "r²SCAN+rVV10": [1.21, 1.21, 3.3, 5.4, 6.8], "optB88-vdW": [1.12, 1.12, 4.3, 6.2, 7.4], "RPBE": [0.67, 0.67, 9.1, 10.2, 10.8], "log10_prefactor": 16.0}], "CO*": [{"step": "CO* → C* + O*", "rev-vdW-DF2": [-1.73, 0.83, 3.9, 5.4, 6.4], "r²SCAN+rVV10": [-1.88, 0.9, 3.1, 4.7, 5.8], "optB88-vdW": [-1.71, 0.82, 4.0, 5.4, 6.4], "RPBE": [-1.4, 1.03, 1.8, 3.6, 4.9], "bonds_at_the_saddle": "C–O 1.88 Å", "log10_prefactor": 12.7}, {"step": "CO* → CO(g)", "values": "as above"}]}, "the_precursor_alone": {"about": "One dose and purge of the precursor on the clean face at 400 °C, in rev-vdW-DF2's simulation.", "gases_given_off_less_taken_up_per_nm2": {"CO(g)": 100000, "Mo(CO)6(g)": -17000, "CO2(g)": 0.017}, "left_on_each_nm2": {"O*": 7.1, "C2*": 3.3, "C*": 0.6}, "one_of_its_routes": "Mo(CO)6(g) → Mo(s) + 6 CO(g)", "steps": [{"step": "Mo(CO)6(g) → Mo(CO)6*", "values": "as above"}, {"step": "Mo(CO)6* → Mo(CO)5* + CO*", "values": "as above"}, {"step": "Mo(CO)5* → Mo(CO)4* + CO*", "values": "as above"}, {"step": "Mo(CO)4* → Mo(CO)3* + CO*", "values": "as above"}, {"step": "Mo(CO)3* → Mo(CO)2* + CO*", "values": "as above"}, {"step": "Mo(CO)2* → Mo(CO)* + CO*", "values": "as above"}, {"step": "Mo(CO)* → Mo* + CO*", "values": "as above"}, {"step": "CO* → CO(g)", "times": "6", "values": "as above"}, {"step": "Mo* → Mo(s)", "values": "as above"}]}, "by_thermodynamics": {"about": "Each reactant's most favourable overall reaction by itself or with the film, whatever its rate, among the calculated solids and this network's gases, by rev-vdW-DF2's free energy at 300 °C.", "Mo(CO)6": {"reaction": "14 Mo(s) + Mo(CO)6(g) → 6 Mo2C(s) + 3 MoO2(s)", "electronic energy, and free energy at 200, 300 and 400 °C with each gas at 1 bar, in eV": {"rev-vdW-DF2": [-12.88, -11.18, -10.78, -10.4], "r²SCAN+rVV10": [-13.41, -11.72, -11.31, -10.93], "optB88-vdW": [-13.02, -11.33, -10.93, -10.54], "RPBE": [-7.84, -6.15, -5.75, -5.36]}, "agreement": "The functionals agree on the sign at 300 °C, where they differ by up to 5.56 eV, or 57% of its mean size."}, "NH3": {"reaction": "2 Mo(s) + NH3(g) → Mo2N(s) + 3/2 H2(g)", "electronic energy, and free energy at 200, 300 and 400 °C with each gas at 1 bar, in eV": {"rev-vdW-DF2": [-0.29, -0.78, -0.82, -0.86], "r²SCAN+rVV10": [-0.12, -0.61, -0.64, -0.69], "optB88-vdW": [-0.35, -0.84, -0.88, -0.92], "RPBE": [0.37, -0.12, -0.16, -0.2]}, "agreement": "The functionals agree on the sign at 300 °C, where they differ by up to 0.72 eV, or 115% of its mean size."}}, "decomposition_in_the_gas": {"method": "Single points in Gaussian bases in our DFT code, on PBE0-D3(BJ) structures, for the single steps that a search with the learned potential OrbMol-v2 found likeliest. Saddles have transition-state theory's rates, and bonds that break without one a ceiling, from rejoining at every collision. The rates are for 10 Pa of the vapour in 100 Pa of N2, and are forward ones alone, so less is lost where the products rejoin. Surfaces, chains and routes of several steps aren't counted, and can be far faster. Against 5 measured rates of silanes' and aluminium alkyls' eliminations at high pressure, the rates were off by a mean factor of 18.1 in ωB97M-V, 19.8 in PBE0-D3(BJ) and 86.0 in r²SCAN-D4. As free-energy barriers, in ωB97M-V, 8 differences between them of over 0.2 eV (0.68 on average) were 29% off, and 100% had the right sign. So ωB97M-V missed our pass mark (tenfold, with differences under 50% off and 85% right in sign). No transition metal's rate was checked, nor the slowing at low pressure. These rates aren't in the simulation.", "Mo(CO)6": {"fastest_at_400_°C": "Mo(CO)6 → Mo(CO)5 + CO", "log10 of a ceiling on the calculated channels' forward rate per second at 200, 300 and 400 °C": {"ωB97M-V": [1.6, 4.4, 5.6], "PBE0-D3(BJ)": [0.0, 3.2, 5.1], "r²SCAN-D4": [0.0, 3.2, 5.1], "ωB97M(2)": [0.3, 3.5, 5.2], "CCSD(T)": [1.2, 4.1, 5.5]}}, "NH3": {"fastest_at_400_°C": "NH3 → NH2 + H", "log10 of a ceiling on the calculated channels' forward rate per second at 200, 300 and 400 °C": {"ωB97M-V": [-38.2, -29.6, -23.6], "PBE0-D3(BJ)": [-36.8, -28.6, -22.7], "r²SCAN-D4": [-36.3, -28.1, -22.3], "ωB97M(2)": [-38.4, -29.8, -23.8], "CCSD(T)": [-37.9, -29.4, -23.5]}}}}, "simulated_growth": {"about": "Simulated every 25 °C. Growth is the metal's atoms a nm² in the last cycle, and counts from 0.15. It's unlimited, as in chemical vapour deposition, if it's over 30 or if a dose of the precursor by itself still deposits over a quarter as much after 200 to 1,900 s of it, on the shared steps, which lack any traps or routes that this cycle's add. That deposit may then still be changing, by tenfold or more. What one reactant deposits otherwise is named at about that share, and etching is a net loss of the metal. Such rates assume an endless supply of gas. Self-limited growth needn't be saturated, since the cycle may clear the residues that stop a reactant by itself. A window is where growth is self-limited, the metal's share of the deposit is within 9 at.% of the film's, the precursor doesn't go on depositing with its residues, and no foreign solid is named. One is named only if it's favoured at the end of every dose (in unlimited growth, of the precursor's), among the elements and the incomplete set of compounds, nearly all binary, that were calculated. The face also has to hold over one atom a nm² of each of its foreign elements, even if only in whole ligands, so a solid may be favoured within a window too. Of several, the one that gains most for each of its atoms is named, though another may be more stable. All four functionals put every checked deposition from a halide, a carbonyl or RuO4 too far uphill, by about half of its enthalpy's mean size, so a lack of growth, or etching, may be false even where they agree.", "doubt": "The precursor's carbon has no sink in the model's main runs, so any that stays shuts the face, and limits the growth by assumption. A lack of deposition by the precursor alone, or a window's upper end, is therefore no sign that it's stable. In the other limit, if its carbon can also become graphite with no barrier, which may be too easy, the precursor alone first goes on depositing at 125 °C in rev-vdW-DF2. Only bare C atoms and chains become graphite, so any other fragments can jam the face, and delay that by over 100 K. Near or below the simulated amounts of O*, DFT's layers rebuild the face or react, so their saturation is unsure, and a real face may go on reacting.", "rev-vdW-DF2": {"°C": [100, 150, 200, 250, 300, 350, 400], "Mo in a cycle": [0.05, 1.9, 47, 830, 1900, 7500, 7800], "Mo from the precursor alone, with no sink for its carbon": [0.036, 1.8, 47, 840, 240, 1100, 2200], "the same if its residues can form solids": [0.04, 1.9, 55, 1000, 10000, 270, 140], "Mo from the precursor alone, if its residues can form solids, and its carbon graphite, with no barrier": [0.04, 1.9, 55, 1000, 10000, 270, 140], "still_changing_in_the_last_cycle": "275 to 300, 400 to 450 and 575 to 600 °C", "C left in broken ligands by its first dose": [0, 0.16, 3.0, 4.6, 4.6, 4.5, 7.1], "at_100_°C_where_the_cycles_give_no_growth": {"left_on_each_nm2": {"N*": 11, "H*": 6.0, "Mo(CO)4*": 2.2, "NH*": 0.094}, "most_limiting_step": "CO* → CO(g), in the dose and purge of Mo(CO)6. Its barrier on the bare face is 1.97 eV. Made ten times faster both ways, it raises the growth a few cycles later from 0.05 to 0.18, the most of 4 tried that pile up no residue. Over the last 20 of 200 more cycles the mean growth is 0.17 with that haste, and 0.05 without."}}, "r²SCAN+rVV10": {"°C": [100, 150, 200, 250, 300, 350, 400], "Mo in a cycle": [0, 0.18, 4.8, 77, 880, 5500, 7800], "Mo from the precursor alone, with no sink for its carbon": [0, 0.18, 5.0, 79, 850, 210, 1100], "the same if its residues can form solids": [0, 0.18, 5.0, 94, 1300, 9800, 1600], "Mo from the precursor alone, if its residues can form solids, and its carbon graphite, with no barrier": [0, 0.18, 5.0, 94, 1300, 9800, 1600], "still_changing_in_the_last_cycle": "275 to 350, 425 to 525 and 650 °C", "C left in broken ligands by its first dose": [0, 0.096, 0.3, 2.7, 4.6, 4.5, 4.4], "at_125_°C_where_the_cycles_give_no_growth": {"left_on_each_nm2": {"H*": 13, "N*": 11, "Mo(CO)4*": 2.1, "Mo(CO)3*": 0.15}, "most_limiting_step": "CO* → CO(g), in the dose and purge of Mo(CO)6. Its barrier on the bare face is 2.17 eV. Made ten times faster both ways, it raises the growth a few cycles later from 0.027 to 0.15, the most of 4 tried that pile up no residue. Over the last 20 of 200 more cycles the mean growth is 0.15 with that haste, and 0.027 without."}}, "optB88-vdW": {"°C": [100, 150, 200, 250, 300, 350, 400], "Mo in a cycle": [0.11, 5.7, 170, 2500, 7400, 12000, 850], "Mo from the precursor alone, with no sink for its carbon": [0.1, 6.4, 170, 2700, 240, 1300, 2600], "Mo from the precursor alone, if its residues can form solids, and its carbon graphite, with no barrier": [0.1, 6.8, 180, 3000, 100, 32, 11], "still_changing_in_the_last_cycle": "275, 375 to 475 and 575 °C", "C left in broken ligands by its first dose": [0, 0.42, 4.6, 4.6, 4.5, 7.0, 7.1], "at_100_°C_where_the_cycles_give_no_growth": {"left_on_each_nm2": {"N*": 9.8, "H*": 2.5, "Mo(CO)4*": 2.2, "NH*": 0.97}, "most_limiting_step": "CO* → CO(g), in the dose and purge of Mo(CO)6. Its barrier on the bare face is 1.91 eV. Made ten times faster both ways, it raises the growth a few cycles later from 0.11 to 0.49, the most of 5 tried that pile up no residue. Over the last 20 of 200 more cycles the mean growth is 0.48 with that haste, and 0.11 without."}}, "RPBE": {"°C": [100, 150, 200, 250, 300, 350, 400], "Mo in a cycle": [83, 1900, 2300, 740, 380, 220, 220], "Mo from the precursor alone, with no sink for its carbon": [84, 1900, 130, 87, 83, 51, 91], "Mo from the precursor alone, if its residues can form solids, and its carbon graphite, with no barrier": [88, 1900, 140, 45, 22, 12, 7.6], "still_changing_in_the_last_cycle": "200 to 400 °C", "C left in broken ligands by its first dose": [0.14, 2.7, 2.3, 3.9, 3.9, 3.6, 3.5]}, "rev-vdW-DF2, if every adsorbate crowds every other": {"50 to 100 °C": "no growth of Mo, with solid MoC favoured", "125 °C": "unlimited growth, with solid C favoured", "150 to 175 °C": "unlimited growth, with solid MoN favoured", "200 to 250 °C": "no growth of Mo, with solid C favoured", "275 to 300 °C": "no growth of Mo, with solid C favoured; the precursor by itself deposits more if its residues can form Mo2C", "325 °C": "no growth of Mo, with solid C favoured", "350 to 375 °C": "unlimited growth, with solid C favoured", "400 to 475 °C": "unlimited growth, with solid MoN favoured", "500 to 525 °C": "unlimited growth, with solid Mo2N favoured", "550 to 625 °C": "unlimited growth, with solid C favoured", "650 °C": "unlimited growth, with solid MoC favoured"}}, "one_simulated_cycle": {"about": "Cycle 100 of rev-vdW-DF2's simulation at 125 °C, on each nm². Only the largest amounts are given.", "doses": [{"dose": "Mo(CO)6", "gases_given_off_less_taken_up": {"CO(g)": 1.5, "Mo(CO)6(g)": -0.26}, "left_after_its_purge": {"N*": 11, "Mo(CO)4*": 2.1, "H*": 0.99, "O*": 0.3, "C2*": 0.12, "C*": 0.061}}, {"dose": "NH3", "gases_given_off_less_taken_up": {"CO(g)": 0.026}, "left_after_its_purge": {"N*": 11, "Mo(CO)4*": 2.1, "H*": 0.98, "O*": 0.3, "C2*": 0.12, "C*": 0.06}}]}, "simulated_window_up_to_400_°C": {"rev-vdW-DF2": "none", "r²SCAN+rVV10": "none", "optB88-vdW": "none", "RPBE": "none", "agreement": "No functional has one.", "rev-vdW-DF2, if every adsorbate crowds every other": "none"}}